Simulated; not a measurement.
{"material": "amorphous SiO₂/largely crystalline HfO₂ with an oxide layer of 75% Pb and 25% Ta", "family": "dipole layers between amorphous silica and largely crystalline hafnia", "design": {"dopant": "Pb", "codopant": "Ta", "share": 25}, "added_cations_1e14_per_cm2": {"Pb": 5.44, "Ta": 1.81}, "method": "Learned potentials made this structure. NEP89 quenched the two films, and PET-MAD relaxed them, and then, with every mass set to 25 u, melted the middle of the stack at 5000 K, held it at 3200 K for 4.5 ps, cooled it to 1400 K in 9 ps and then to 100 K, and relaxed it. r²SCAN at 500 eV (PAW, Γ point, dipole correction) then relaxed it for up to 12 steps, towards 0.12 eV/Å. Atoms tagged 0 stayed where the potentials put them, and those tagged 2 moved as one body. The undoped stacks' and crystalline oxides' values were calculated beforehand in the DFT code, with the same PAW files. A threshold shift is the vacuum step of a blank, which is the same stack with a layer of HfO₂, less this stack's.", "check_against_measurements": "This method missed its check: for six elements, differences between mean shifts were 0.32 V off, where 0.25 was allowed and predicting no change gives 0.44. That supports a large change's direction, and not its size. The other quantities are unchecked. No measured shift was compared for Pb.", "limits": "There is no silicon channel, gate metal or fixed charge, and the layer was put at the interface by hand. The potentials have no explicit long-range electrostatics. PET-MAD's energies favour large dipoles more than r²SCAN's do, so it probably exaggerates differences between layers. The slab's free faces can set its gap. The melt's height is fixed by an assumed volume for each oxide, which the added thickness mostly repeats.", "note": "This is one small glass. Its step scatters from glass to glass by 0.6 to 1.2 V, depending on the layer, so only the mean of many is a prediction. A state's shares are as the DFT code divides it among the atoms, and another division would give other shares.", "zero_of_the_shifts": "The blank only adds HfO₂ to HfO₂, which should shift nothing, yet its vacuum step lies 0.26 ± 0.05 V from that of the stack with no layer, for an unknown cause. So the zero of these shifts is unsure by about that much, and those from the blank were mostly more negative than the measured ones.", "threshold_shift_of_all_cells_V": {"mean": -0.718, "standard_error": 0.073, "cells": 128, "mean_from_the_stack_with_no_layer": -0.453}, "r2SCAN": {"vacuum_step_hafnia_less_silica_eV": -1.282, "slab_gap_eV": 3.468, "highest_filled_state_shares": {"O": 0.95, "Si": 0.0, "Hf": 0.05, "Ta": 0.0, "Pb": 0.0}, "lowest_empty_state_shares": {"O": 0.41, "Si": 0.0, "Hf": 0.05, "Ta": 0.02, "Pb": 0.52}, "threshold_shift_V": 0.006, "largest_force_left_eV_per_angstrom": 0.086, "dopants": {"Pb": {"effective_coordination_number": 3.29, "oxygen_bond_angstrom": 2.377, "share_of_its_oxygens_on_Si": 0.33, "share_of_its_oxygens_on_Hf": 0.72}, "Ta": {"effective_coordination_number": 5.1, "oxygen_bond_angstrom": 1.941, "share_of_its_oxygens_on_Si": 0.18, "share_of_its_oxygens_on_Hf": 0.82}}, "Si_O_Si_bridges": 46, "oxygens_on_one_Si": 5, "O_O_bonds": 0}, "structure_from_the_learned_potentials": {"cell_angstrom": [10.5, 10.5, 30.0], "elements": "O O O O O O Si O Si Si Si O O O O O Si Si Si O O O O O O Si Si Si O O O Si O O O O Si O O O O Si O O O O Si Si O O Si Si O O Si O O O O O Si Si Si Si O O O Si O O O Si O O Hf O O Hf Hf Hf O O O Hf O O O O Hf O O O Hf O O Hf O O O O Hf O Hf O O Hf O O O O O O Hf Hf Hf O Hf Hf O O O Hf Hf O Hf O O O Hf O Hf O O O O O O O O Hf Hf O O Hf Ta O O O O O O O Ta Pb O Pb Pb O O Pb O Pb Pb", "tags": "0100011001001011101011011001110111101000011011110111000011000001101010102222111211211221221221212221112212222111221111111222111212112121212222111111111111111111111", "positions_angstrom": [[2.609, 7.785, 8.396], [6.598, 5.758, 11.885], [5.663, 5.964, 8.613], [4.306, 8.141, 6.448], [8.296, 1.01, 6.285], [8.006, 8.064, 12.054], [9.5, 1.139, 12.411], [8.242, 5.737, 7.608], [5.286, 4.387, 8.547], [9.085, 3.971, 11.384], [10.488, 8.053, 6.562], [6.395, 3.799, 7.538], [3.14, 2.689, 11.843], [2.153, 3.563, 5.828], [7.604, 3.834, 10.777], [1.248, 9.721, 9.586], [2.989, 4.277, 11.44], [8.825, 5.439, 6.122], [1.277, 8.131, 9.263], [3.838, 4.085, 7.885], [4.803, 1.023, 10.447], [5.3, 3.699, 9.962], [0.274, 1.742, 6.118], [9.164, 5.55, 11.906], [5.962, 9.307, 12.89], [6.728, 1.001, 6.615], [0.624, 3.317, 6.362], [4.856, 10.028, 13.855], [7.871, 6.846, 9.844], [10.072, 0.707, 10.97], [6.477, 1.127, 8.243], [5.756, 0.21, 9.407], [4.469, 4.837, 11.847], [6.819, 9.899, 10.385], [5.807, 2.761, 12.266], [6.797, 8.0, 7.632], [1.049, 3.41, 9.42], [1.538, 8.068, 6.044], [9.853, 0.628, 8.312], [2.889, 5.972, 6.373], [6.051, 10.086, 6.191], [2.063, 6.933, 12.019], [1.396, 1.829, 9.503], [4.785, 4.361, 5.468], [5.491, 0.035, 15.263], [2.318, 4.256, 9.963], [4.542, 1.824, 11.838], [0.381, 0.572, 9.574], [9.567, 6.902, 5.824], [10.259, 3.76, 10.323], [7.253, 9.514, 11.901], [7.973, 6.562, 11.419], [9.976, 4.324, 5.792], [4.895, 9.647, 8.513], [7.15, 6.618, 8.425], [6.222, 2.207, 5.631], [4.226, 0.782, 13.043], [1.159, 7.345, 10.694], [7.487, 4.775, 5.359], [0.604, 3.731, 7.917], [3.409, 4.463, 6.351], [5.507, 8.925, 7.194], [6.265, 3.812, 5.917], [6.049, 4.15, 11.358], [1.633, 7.45, 13.511], [0.049, 7.833, 8.214], [9.241, 2.772, 12.495], [2.859, 7.511, 6.813], [2.003, 5.27, 12.266], [9.984, 9.557, 6.213], [8.103, 0.247, 12.541], [9.77, 0.587, 6.706], [8.731, 3.716, 22.627], [1.738, 8.967, 22.634], [6.981, 10.381, 23.112], [3.481, 1.321, 24.641], [0.143, 4.909, 20.916], [4.242, 10.326, 16.863], [7.445, 1.058, 18.989], [5.233, 2.468, 24.215], [3.57, 7.398, 11.727], [0.894, 8.713, 15.834], [3.486, 9.012, 24.592], [10.058, 9.308, 17.236], [7.209, 7.701, 19.836], [1.734, 6.245, 22.824], [6.984, 6.572, 24.636], [3.373, 9.928, 20.902], [6.983, 5.13, 23.111], [1.734, 3.717, 22.63], [9.212, 5.09, 18.794], [5.236, 3.714, 22.628], [3.482, 10.38, 23.116], [7.063, 10.389, 20.905], [8.733, 8.965, 22.63], [5.113, 3.986, 20.362], [10.484, 6.571, 24.639], [5.232, 0.993, 22.827], [6.983, 1.322, 24.637], [5.984, 2.215, 19.864], [2.057, 3.708, 20.331], [8.35, 9.12, 16.186], [8.732, 2.468, 24.212], [3.484, 3.763, 24.586], [3.61, 3.753, 18.833], [1.735, 7.716, 24.216], [1.733, 0.995, 22.826], [10.482, 1.323, 24.639], [3.485, 6.57, 24.637], [5.656, 10.394, 18.421], [3.676, 8.48, 16.729], [3.557, 5.138, 21.032], [10.483, 10.382, 23.115], [3.483, 5.13, 23.11], [1.458, 9.148, 20.444], [8.677, 9.909, 18.752], [6.312, 4.047, 17.109], [2.865, 4.479, 17.108], [6.966, 4.804, 21.026], [10.166, 7.683, 20.596], [10.187, 0.79, 16.748], [5.234, 7.717, 24.212], [1.733, 2.468, 24.214], [10.482, 9.013, 24.59], [4.45, 0.868, 19.996], [2.586, 0.608, 16.03], [5.874, 4.976, 18.728], [8.733, 0.992, 22.824], [1.391, 1.339, 17.729], [5.231, 8.965, 22.628], [8.553, 9.002, 20.558], [3.572, 2.401, 20.901], [5.234, 6.242, 22.822], [7.474, 5.457, 16.345], [6.981, 9.014, 24.587], [10.364, 10.18, 21.053], [6.983, 3.765, 24.588], [1.088, 9.902, 18.579], [10.48, 3.764, 24.586], [10.483, 5.132, 23.112], [8.734, 7.717, 24.215], [8.734, 6.244, 22.824], [8.726, 2.279, 19.828], [8.749, 4.067, 20.454], [0.331, 6.371, 19.364], [3.695, 8.966, 14.167], [1.62, 3.082, 16.532], [2.444, 6.151, 15.965], [10.114, 7.259, 17.805], [4.597, 4.058, 16.186], [7.226, 2.238, 17.303], [1.498, 5.016, 18.641], [2.402, 7.9, 15.265], [9.648, 5.229, 16.539], [1.949, 7.38, 19.63], [4.904, 6.644, 13.238], [8.248, 0.754, 15.339], [1.064, 2.325, 19.392], [3.338, 0.936, 18.399], [5.066, 7.622, 20.617], [10.34, 0.79, 13.73], [6.917, 7.71, 17.45], [1.809, 1.868, 14.36]]}, "structure_after_r2SCAN": {"cell_angstrom": [10.5, 10.5, 30.0], "elements": "O O O O O O Si O Si Si Si O O O O O Si Si Si O O O O O O Si Si Si O O O Si O O O O Si O O O O Si O O O O Si Si O O Si Si O O Si O O O O O Si Si Si Si O O O Si O O O Si O O Hf O O Hf Hf Hf O O O Hf O O O O Hf O O O Hf O O Hf O O O O Hf O Hf O O Hf O O O O O O Hf Hf Hf O Hf Hf O O O Hf Hf O Hf O O O Hf O Hf O O O O O O O O Hf Hf O O Hf Ta O O O O O O O Ta Pb O Pb Pb O O Pb O Pb Pb", "tags": "0100011001001011101011011001110111101000011011110111000011000001101010102222111211211221221221212221112212222111221111111222111212112121212222111111111111111111111", "positions_angstrom": [[2.609, 7.785, 8.396], [6.488, 5.762, 11.917], [5.663, 5.964, 8.613], [4.306, 8.141, 6.448], [8.296, 1.01, 6.285], [7.827, 8.066, 12.1], [9.449, 1.1, 12.383], [8.242, 5.737, 7.608], [5.286, 4.387, 8.547], [8.982, 3.973, 11.386], [10.488, 8.053, 6.562], [6.395, 3.799, 7.538], [3.011, 2.769, 11.768], [2.153, 3.563, 5.828], [7.489, 3.821, 10.829], [1.26, 9.755, 9.568], [2.871, 4.371, 11.438], [8.825, 5.439, 6.122], [1.272, 8.162, 9.246], [3.838, 4.085, 7.885], [4.716, 1.099, 10.365], [5.232, 3.736, 9.972], [0.274, 1.742, 6.118], [9.046, 5.546, 11.939], [5.835, 9.407, 12.989], [6.728, 1.001, 6.615], [0.624, 3.317, 6.362], [4.596, 10.103, 13.81], [7.826, 6.836, 9.87], [9.923, 0.64, 10.911], [6.477, 1.127, 8.243], [5.71, 0.24, 9.408], [4.357, 4.897, 11.842], [6.707, 9.944, 10.459], [5.637, 2.785, 12.289], [6.797, 8.0, 7.632], [0.958, 3.454, 9.445], [1.538, 8.068, 6.044], [9.853, 0.628, 8.312], [2.889, 5.972, 6.373], [6.051, 10.086, 6.191], [1.928, 7.024, 12.02], [1.309, 1.878, 9.602], [4.785, 4.361, 5.468], [5.066, 0.268, 15.226], [2.192, 4.368, 9.965], [4.384, 1.867, 11.762], [0.343, 0.578, 9.592], [9.567, 6.902, 5.824], [10.13, 3.819, 10.283], [7.126, 9.545, 11.978], [7.858, 6.567, 11.452], [9.976, 4.324, 5.792], [4.895, 9.647, 8.513], [7.15, 6.618, 8.425], [6.222, 2.207, 5.631], [3.982, 0.772, 12.886], [1.091, 7.37, 10.651], [7.487, 4.775, 5.359], [0.604, 3.731, 7.917], [3.409, 4.463, 6.351], [5.507, 8.925, 7.194], [6.265, 3.812, 5.917], [5.935, 4.18, 11.39], [1.341, 7.644, 13.404], [0.049, 7.833, 8.214], [9.191, 2.746, 12.452], [2.859, 7.511, 6.813], [1.903, 5.361, 12.3], [9.984, 9.557, 6.213], [8.041, 0.241, 12.596], [9.77, 0.587, 6.706], [8.054, 4.137, 22.462], [1.061, 9.388, 22.468], [6.304, 10.801, 22.947], [2.804, 1.742, 24.476], [-0.523, 5.319, 20.737], [3.692, 10.672, 16.761], [6.8, 1.403, 18.874], [4.556, 2.889, 24.05], [3.45, 7.467, 11.786], [0.352, 8.975, 15.687], [2.81, 9.433, 24.427], [9.487, 9.68, 17.011], [6.56, 8.085, 19.737], [1.057, 6.666, 22.659], [6.307, 6.992, 24.471], [2.688, 10.342, 20.748], [6.306, 5.551, 22.946], [1.057, 4.138, 22.464], [8.533, 5.492, 18.626], [4.559, 4.135, 22.463], [2.805, 10.801, 22.95], [6.44, 10.793, 20.756], [8.056, 9.386, 22.465], [4.46, 4.382, 20.195], [9.808, 6.992, 24.473], [4.555, 1.414, 22.661], [6.306, 1.743, 24.472], [5.32, 2.604, 19.71], [1.388, 4.1, 20.166], [7.75, 9.505, 16.023], [8.055, 2.889, 24.047], [2.807, 4.184, 24.421], [2.97, 4.15, 18.69], [1.058, 8.137, 24.051], [1.056, 1.416, 22.66], [9.806, 1.744, 24.474], [2.808, 6.99, 24.472], [5.017, 10.728, 18.37], [3.095, 8.844, 16.715], [2.889, 5.536, 20.86], [9.806, 10.803, 22.95], [2.806, 5.551, 22.945], [0.798, 9.538, 20.282], [8.051, 10.28, 18.58], [5.716, 4.32, 16.915], [2.275, 4.802, 16.954], [6.282, 5.237, 20.864], [9.521, 8.071, 20.445], [9.596, 1.152, 16.557], [4.557, 8.138, 24.047], [1.056, 2.889, 24.049], [9.805, 9.434, 24.425], [3.787, 1.27, 19.856], [2.076, 0.899, 15.841], [5.29, 5.279, 18.514], [8.056, 1.413, 22.659], [0.788, 1.708, 17.543], [4.554, 9.386, 22.462], [7.93, 9.398, 20.4], [2.897, 2.807, 20.745], [4.557, 6.663, 22.657], [6.9, 5.657, 16.095], [6.304, 9.434, 24.422], [9.711, 10.59, 20.881], [6.306, 4.185, 24.423], [0.463, 10.278, 18.411], [9.803, 4.185, 24.42], [9.806, 5.553, 22.946], [8.057, 8.138, 24.05], [8.057, 6.665, 22.659], [8.034, 2.719, 19.645], [8.06, 4.493, 20.288], [-0.314, 6.763, 19.2], [3.489, 8.994, 14.146], [1.047, 3.409, 16.355], [1.961, 6.505, 15.883], [9.402, 7.642, 17.654], [3.993, 4.323, 16.008], [6.557, 2.462, 17.107], [0.834, 5.405, 18.443], [1.931, 8.222, 15.186], [9.088, 5.524, 16.41], [1.293, 7.774, 19.455], [4.751, 6.683, 13.305], [7.555, 1.124, 15.233], [0.426, 2.72, 19.184], [2.732, 1.335, 18.222], [4.392, 8.06, 20.434], [10.419, 0.784, 13.596], [6.446, 7.977, 17.366], [1.502, 2.224, 14.169]]}, "run_times": ["melt and quench of 2 cells with the learned potential PET-MAD, 64 runs (163 atoms): 2,686 to 6,185 s each on 4 vCPUs (AMD EPYC).", "r²SCAN relaxation, 128 runs (163 atoms): 104 to 767 s each on 16 vCPUs (AMD EPYC, Intel Xeon).", "HSE06 single point, 4 runs (163 atoms): 394 to 766 s each on 16 vCPUs (AMD EPYC, Intel Xeon)."]}